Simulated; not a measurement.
{"formula": "Li2HfF6", "space_group": "P-31m", "property": "point defect", "of": {"defect": "Sc on Hf's site"}, "method": {"name": "HSE06 supercell at one k-point, with the atoms held where r²SCAN left them after a search in PBEsol, and corrected for its size", "program": "VASP 6.6.1, with our DFT code for the band gap and the permittivities, and pydefect 0.10.1 for the correction", "known_error": "Only two deep acceptors' levels were checked, which were 0.06 and 0.13 eV deeper than measured; it binds localised holes less deeply than our study in r²SCAN, by up to 2 eV in the widest gaps."}, "notes": ["Charges from +1 to −1 were calculated, in a supercell of 72 atoms whose images lie 9.9 Å apart. There, at one mean-value k-point, away from Γ, VASP relaxed ten defect structures with PBEsol, and then, with r²SCAN, the best at each charge that the defect held. A relaxation stops, often at its first step in the second functional, once it is predicted to gain under 4 meV more in the first or 8 meV in the second, and that gain is counted. One that runs out of steps may have up to 50 meV left. The size correction (after Kumagai and Oba) uses a static permittivity of 7.9 to 9.8 by axis.", "Where Sc has a partly filled d or f shell, its levels are less sure, since its structures and spins come from semilocal functionals, and a hybrid too can misplace such a shell.", "Only the nearest neighbours are listed, so longer bonds may be left out.", "The remaining notes are on the crystal's structure and ground state.", "The gap of a halide in r²SCAN is typically 25 to 35% too narrow, by our tests."], "caution": "Some of these results are doubtful; see the notes after them.", "structure": {"cell": {"a": 4.942, "c": 4.62}, "sites": [["Li", "2c", "1/3", "2/3", 0], ["Hf", "1b", 0, 0, 0.5], ["F", "6k", 0.3293, 0, 0.2442]], "relaxed_in": "r²SCAN", "starting_structure": "a measured one from the Crystallography Open Database"}, "values": {"host_band_gap_eV": 9.9, "stable_charges": [0, -1], "further_charges_may_be_stable": true, "transition_levels": [{"charges": "0/-1", "above_valence_band_eV": 1.34, "below_conduction_band_eV": 8.56}]}, "ground_state": {"method": "r²SCAN", "program": "our DFT code", "energy_above_hull_meV_per_atom": 0, "magnetic_order": "none"}, "notes_on_the_results": {"notes": ["VASP then ran HSE06 on two of the defect's structures and on the perfect cell, with the atoms held. Those are the states that were stable in r²SCAN or might become so, with any other spin that lay lowest in PBEsol but that neither of the two could hold, and the hybrid hasn't tested any other charge. The valence-band top is the perfect cell's highest level, moved by r²SCAN's step from its k-point to the true top, and the gap of 9.9 eV is HSE06's by our DFT code. These values leave out spin–orbit coupling, which narrows the ground state's gap by 0.08 eV.", "As the Fermi level rises through the gap, the defect's charge goes from 0 to −1. (0/−1) lies 1.34 eV above the valence-band top and 8.56 eV below the conduction-band bottom. No positive state was found to be stable in the gap (but no starting structure put a second hole into the first one's distortion).", "Counting from the valence-band top, the study from r²SCAN's energies, in the same gap, has (0/−1) at 3.32 eV. That study's energy at a charge of 0 isn't plain r²SCAN's, whose self-interaction tends to spread a carrier. The trapped hole's energy is taken from its orbital, as calculated in the same structure without that carrier.", "At a charge of −1, it has 6 F at 2.05 Å, where Hf had 6 F at 2.01 Å. At a charge of 0, with one unpaired electron and 84% of the atoms' spin on one F, it has 5 F at 1.92 to 2.01 Å, where Hf had 6 F at 2.01 Å (of which 1 F is now 2.43 Å away), and lies 0.4 Å off the site.", "With self-interaction taken out, the study in r²SCAN traps a hole 3.32 eV from the valence-band top, at a charge of 0. Methods can differ by half an eV or more on such a carrier, even on one structure.", "HSE06 often makes so wide a gap too narrow, by a few tenths of an eV or, in the widest, by over 2 eV, so levels may lie further from one edge or both than is given, and one just inside the true gap may be missed.", "The remaining notes are on the crystal's structure and ground state.", "Learned potentials relaxed some other structures of this formula and put them higher, and DFT didn't calculate them, so one may still be lower."]}, "run_times": {"this_property": ["Our DFT code, r²SCAN single point (9 atoms, 5×5×5 k-mesh): 7 s on 4 vCPUs (Intel Xeon).", "Our DFT code, HSE06 single point with band energies (9 atoms, 4×4×4 k-mesh, bands at 2 k-points): 8 s on 16 vCPUs (AMD EPYC).", "Our DFT code, r²SCAN single point with band energies (9 atoms, 252 k-points, bands at 4 k-points): 10 s on 4 vCPUs (Intel Xeon).", "Our DFT code, r²SCAN DFPT Γ-point phonons, permittivity and Born charges with their ground state (9 atoms, 5×5×5 k-mesh, further k-points of its own for the field's response): 13 s on 16 vCPUs (Intel Xeon).", "pydefect, finite-size charge corrections, 18 runs: 2 to 3 s each on 4 vCPUs, summing to 37 s.", "Its runs, timed or not, include those on the perfect crystal, and the semilocal search for the defect's structures."]}}